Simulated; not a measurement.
{"formula": "BeV2O6", "space_group": "C2/c", "property": "band gap", "method": {"name": "HSE06, without phonons or spin–orbit coupling, but for the values that name the coupling", "program": "dft"}, "notes": ["Coordinates of k are in the reciprocal axes of the conventional cell."], "values": {"band_gap_eV": 4.08, "gap_type": "direct", "valence_top_at": "zone-boundary point k = (0, 1, 0)", "conduction_bottom_at": "zone-boundary point k = (0, 1, 0)", "least_direct_gap_eV": 4.08, "band_gap_with_spin_orbit_eV": 4.08}, "structure": {"cell": {"a": 10.426, "b": 11.14, "c": 5.434, "beta": 120.9}, "sites": [["Be", "4e", 0, 0.2312, 0.25], ["V", "8f", 0.2376, 0.4142, 0.7234], ["O", "8f", 0.096, 0.1451, 0.1639], ["O", "8f", 0.1075, 0.3162, 0.5202], ["O", "8f", 0.2168, 0.4575, 1.0164]], "relaxed_in": "r²SCAN", "starting_structure": "a calculated one from the Alexandria database"}, "ground_state": {"method": "r²SCAN", "program": "dft", "energy_above_hull_meV_per_atom": 6, "band_gap_eV": 2.93, "magnetic_order": "none"}, "notes_on_the_results": {"notes": ["The valence bands are as high at a point near k = (0.33, 1, −0.17), to within 0.01 eV.", "Spin–orbit coupling doesn't change the gap in r²SCAN on this structure, and so is taken not to change HSE06's."], "on_the_method": {"known_error": "In our tests on 35 oxides of early transition metals to which it gave over 4 eV, HSE06's gap was always wider than the measured one, mostly an edge of absorption, by 1.0 eV on average."}}, "run_times": {"this_property": ["HSE06 single point with band energies (18 atoms, 45 k-points, bands at 6 k-points): 20 s on 16 vCPUs (AMD EPYC).", "r²SCAN+SOC single point with band energies (18 atoms, 45 k-points, with a search for the band edges over many further k-points): 14 s on 16 vCPUs (AMD EPYC).", "Together these used 9.1 vCPU-minutes.", "Of these, the runs added for a study of the band edges with spin–orbit coupling (methods run: r²SCAN+SOC) used 3.7 vCPU-minutes.", "A calculation may also rest on runs that weren't added for it."]}}